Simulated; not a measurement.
{"film": "amorphous In–Ga–Zn oxide (In:Ga:Zn = 1:1:4)", "defect": "one H in an oxygen vacancy", "method": "Plane-wave PAW DFT in VASP 6.6.1, with the potentials In_d, Ga_d_GW, Zn, O and H, at 450 eV, in a periodic amorphous cell of about 72 metal atoms, made self-consistent at the one k-point (¼, ¼, ¼). Each run begins with a rough one in PBEsol, which in a charged cell gives a BRMIX warning, as it starts from neutral atoms. Every run is a single point at a structure that r²SCAN relaxed in our DFT code, in a cell that a learned potential had quenched. A defect's structure is a minimum from a search about one site. It needn't be the lowest there, nor its charge the stable one. The cell has one defect for about 100 O, and a uniform background cancels any charge. Its O are matched to the perfect film's by the least movement, which also names any vacant site, and a distance from the defect is from the nearest of that site and its H. r²SCAN and LAK are meta-GGAs, and HSE06 is a screened hybrid. A quadrupole coupling, as NMR sees it, is C_Q = eQV_zz/h, where V_zz is the largest principal value in size of the electric field gradient at the nucleus, with the atoms at rest and no spin. η is that tensor's asymmetry, from 0 to 1, and near 1 the sign of C_Q means little. Q is 2.85783 for ²H, −25.58 for ¹⁷O, 772 for ¹¹⁵In, 107 for ⁷¹Ga and 122 for ⁶⁷Zn, in mb (Pyykkö, Mol. Phys. 116, 1328, 2018), the last good to 8%. The cores are frozen, so their polarisation is left out. The atoms described are any H, any hydroxyl's O, the nearest metal to any H on metal and, where electrons are trapped, the nearby metal or pair of metals whose spheres gain most s electrons in r²SCAN. Beside an H, those must also match the metals that hold the electrons in our DFT code. If that leaves no O or no metal, the most changed one is added, which is that within 4 Å whose 1s level the defect moves most, up or down. In, Ga and Zn count as bonded to O within 2.65, 2.35 and 2.5 Å, and to H within 2.45, 2.2 and 2.25, and H to O within 1.3.", "film's_making": "The film is modelled by 6 cubic, periodic and stoichiometric cells of 156 atoms, with no surface and no hydrogen of their own. A learned potential cooled each from a melt, at 10 K/ps from 1,900 to 700 K, at no pressure. 2 more of this film's cells were dropped for beginning to crystallise. r²SCAN relaxed the cells to zero pressure, though a cube keeps a shear stress of about 1 GPa, and aged them: it put a vacancy (neutral, and +2) or a proton at each O, or a hydride beside each metal atom, relaxed, undid that and relaxed again, and kept any form that was over 0.04 eV lower with no O–O or metal–metal bond. A wider search can still find lower ones. A sputtered or ALD film isn't made so, and its structure may differ.", "known_errors": "Against PySCF's r²SCAN with all electrons in 11 small molecules, the gradients at In, Ga and Zn were on average 10 to 12% too small with the usual potentials, and 2 to 4% with semicore ones, which free the next s and p shells. With either they were about 4% too small at O, and 3% too large at H. In four cells of amorphous InGaZnO₄, semicore potentials raised In's by 10%, Ga's by 9% and Zn's by 4%. No value here is corrected for that. In five defects' cells with the usual potentials, a cutoff of 600 eV or four k-points moved an element's in r²SCAN by under 1% on average. No larger cell was tried, and no second code has repeated a film.", "lab_check": "Against seven measured couplings of Zn, Ga and O in crystalline oxides and hydroxides, r²SCAN's median miss was 20%, which misses our bar of 15%, LAK's 20% and HSE06's 18%. r²SCAN's were 20 to 26% too small at three Ga, 43% at the one Zn, and up to 17% too large at three O. With semicore potentials, which we tried afterwards, its median miss was 18%. We found none at In or H, or in a film.", "series": "Quadrupole couplings: single H atoms in oxygen vacancies in amorphous In–Ga–Zn oxide (In:Ga:Zn = 1:1:4)", "cell": {"name": "cell 6, site 94", "atoms_with_no_defect": "In12 Ga12 Zn48 O84", "side_Å": 12.51, "film's_density_g/cm³": 5.7}, "charge": "+1", "hydrogen_is": "H on metal", "metals_about_the_vacant_site_in_the_perfect_film": "Ga2Zn2", "atoms_within_4_Å_of_the_defect_or_described_below,_by_their_numbers_in_this_cell,_xyz_in_Å": "the vacant site: -0.12 -0.14 0.19; H 155: 0.00 0.00 0.00; Ga 19: -0.44 0.85 -1.30; Ga 17: 1.58 -0.79 0.67; O 148: 1.61 1.09 1.31; Zn 57: -1.30 -2.20 0.82; O 141: 0.65 -2.47 0.51; O 96: 0.21 -0.21 -2.67; O 137: -1.99 -0.82 2.01; Zn 58: 0.03 1.57 2.33; O 145: -2.27 0.98 -1.32; O 95: -1.88 -2.03 -1.06; O 153: -1.47 2.23 1.31; O 102: 2.80 -0.61 -0.75; O 118: 0.57 2.37 -1.71; Zn 37: 1.61 2.68 -0.07; Zn 65: -0.80 -1.90 -2.70; O 119: 2.26 -1.39 2.35; Zn 50: -3.33 -0.71 -0.98; Zn 25: 2.17 -0.37 -2.71; O 103: 0.30 0.47 3.94; Zn 36: -1.48 -0.29 3.85", "about_this_form": ["The film doesn't go back once this defect is undone, so its changes include a lasting rearrangement."], "nuclei": [{"nucleus": "²H of atom 155", "is": "an H on metal", "neighbours_(and_how_many_O_each_metal_has)": "Ga at 1.61 Å (3 O), Ga at 1.89 Å (4 O); nearest O at 2.35 and 2.60 Å", "C_Q_MHz": {"r²SCAN": 0.08, "LAK": 0.082, "HSE06": 0.082}, "η": {"r²SCAN": 0.14, "LAK": 0.14, "HSE06": 0.15}}, {"nucleus": "¹⁷O of atom 148", "is": "the most changed O within 4 Å", "neighbours_(and_how_many_O_each_metal_has)": "Zn at 1.94 Å (4 O), Ga at 1.99 Å (4 O), Zn at 2.09 Å (4 O), In at 2.16 Å (5 O)", "from_the_defect_Å": 2.35, "in_the_perfect_film": "Zn at 2.00 Å (4 O), Zn at 2.00 Å (5 O), In at 2.08 Å (5 O), Ga at 2.15 Å (5 O)", "moved_from_there_Å": 0.14, "in_the_perfect_film_in_r²SCAN": {"C_Q_MHz": 2.25, "η": 0.67}, "C_Q_MHz": {"r²SCAN": 2.31, "LAK": 2.24, "HSE06": 2.42}, "η": {"r²SCAN": 0.72, "LAK": 0.74, "HSE06": 0.69}}, {"nucleus": "⁷¹Ga of atom 19", "is": "the nearest metal to an H on metal", "neighbours": "O at 1.83, 1.85 and 1.87 Å; H at 1.61 Å; nearest metal Zn at 3.02 Å", "from_the_defect_Å": 1.61, "in_the_perfect_film": "O at 1.84, 1.84, 1.84 and 1.88 Å; nearest metal Zn at 3.05 Å", "moved_from_there_Å": 0.02, "in_the_perfect_film_in_r²SCAN": {"C_Q_MHz": 9.9, "η": 0.83}, "C_Q_MHz": {"r²SCAN": 9.8, "LAK": 9.7, "HSE06": 9.8}, "η": {"r²SCAN": 0.63, "LAK": 0.64, "HSE06": 0.72}}], "other_atoms_within_4_Å": {"columns": "the atom (and its neighbours), its distance from the defect in Å, C_Q in MHz in the perfect film in r²SCAN, the same here in r²SCAN, LAK and HSE06, and η here in r²SCAN", "rows": ["Ga 17 (4 O and 1 H, was 5 O) 1.88 11.6 17.0 17.1 17.9 0.41", "Zn 57 (4 O, was 5 O) 2.46 -11.4 -13.1 -13.3 -13.5 0.49", "O 141 (InGaZn2) 2.47 1.65 -2.63 -2.47 -2.78 0.83", "O 96 (GaZn3) 2.69 -1.85 -1.70 -1.68 -1.78 0.76", "O 137 (GaZn2, was GaZn3) 2.70 4.26 4.54 4.30 4.69 0.17", "Zn 58 (4 O, was 5 O) 2.74 21.1 20.8 21.3 21.1 0.74", "O 145 (Ga2Zn) 2.80 5.77 5.80 5.38 6.03 0.07", "O 95 (Zn4) 2.88 -2.02 -2.07 -1.99 -2.10 0.99", "O 153 (GaZn2) 2.95 4.80 3.98 3.82 -4.11 0.99", "O 102 (GaZn3) 2.96 -2.65 -2.89 -2.76 -3.06 0.38", "O 118 (InGaZn2) 2.98 3.01 3.33 3.25 3.43 0.86", "Zn 37 (4 O) 3.13 -18.7 22.1 22.4 22.5 0.90", "Zn 65 (4 O) 3.40 14.2 13.7 14.0 14.0 0.53", "O 119 (Ga2Zn2, was Ga2Zn) 3.45 4.49 3.90 3.73 4.03 0.82", "Zn 50 (4 O) 3.47 -5.8 -6.7 -6.9 -7.0 0.77", "Zn 25 (4 O) 3.49 13.3 14.0 14.4 14.3 0.30", "O 103 (InGaZn2) 3.82 -3.30 -3.59 -3.39 -3.76 0.20", "Zn 36 (4 O) 3.90 -16.6 -10.6 -10.8 -11.1 0.69"]}, "run_times": ["r²SCAN ground state, with core levels and field gradients, in VASP, 2 runs (156 atoms): 728 to 768 s each on 16 vCPUs (Intel Xeon).", "LAK ground state, with core levels and field gradients, in VASP (156 atoms): 945 s on 16 vCPUs (AMD EPYC).", "HSE06 ground state, with core levels and field gradients, in VASP (156 atoms): 3,845 s on 16 vCPUs (Intel Xeon)."]}